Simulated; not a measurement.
{"series": "The ions of RuH₄₋ₙClₙ, in the gas", "what_changes": "the number of H ligands that Cl replaces, n", "about": "These values are gathered from the members' own records, and the series may have further members that aren't given here. A pair of members is compared in the methods that have both. The methods disagree on it if two put it in opposite orders, each by more than any stated margin, and it's otherwise too close to tell if one is within that margin. Signs are counted likewise. A percentage is null where the mean size is within the margin. Agreement between methods doesn't show that they're right.", "quantities": [{"quantity": "the vertical ionisation energy, in eV", "methods_and_checks": ["Single points in PySCF, in a triple-zeta basis with diffuse functions (quadruple zeta for CCSD(T)), on ωB97X-D3(BJ) structures, with a shared spin–orbit shift and, unless the value is vertical, zero-point energy. A member may never have been made. The check that follows covers only the members that are marked as within it. On 24 measured vertical ionisation energies of transition metals' compounds (d⁰ and d¹⁰ halides and oxides, metallocenes and two carbonyls), ωB97M-V is off by a mean of 0.22 eV (2.3%), which passes the limit of 5% that was set beforehand, as do its trends."], "members": [{"member": "RuH4", "ωB97M-V": 8.74, "PBE0-D3(BJ)": 8.69, "r²SCAN-D4": 8.71, "B2GP-PLYP-D3(BJ)": 8.8, "CCSD(T)": 8.81}, {"member": "RuH2Cl2", "ωB97M-V": 10.17, "PBE0-D3(BJ)": 9.94, "r²SCAN-D4": 9.74, "B2GP-PLYP-D3(BJ)": 9.97, "CCSD(T)": 10.07}, {"member": "RuHCl3", "note": "The methods disagree on the spin of RuHCl3: the triplet is lower in PBE0-D3(BJ) and r²SCAN-D4, by up to 0.04 eV. The relaxed RuHCl3 is taken as the singlet in every method.", "ωB97M-V": 9.71, "PBE0-D3(BJ)": 9.42, "r²SCAN-D4": 9.11, "B2GP-PLYP-D3(BJ)": 9.31, "CCSD(T)": 9.49}, {"member": "RuCl4", "note": "The methods disagree on the spin of RuCl4: the quintet is lower in r²SCAN-D4, by up to 0.03 eV. The relaxed RuCl4 is taken as the singlet in every method.", "ωB97M-V": 9.9, "PBE0-D3(BJ)": 9.56, "r²SCAN-D4": 9.2, "B2GP-PLYP-D3(BJ)": 9.33, "CCSD(T)": 9.6}], "agreement": {"margin": 0.05, "all methods": {"on_each_member's_sign": {"agree": 4, "disagree": 0}, "on_each_pair's_order": {"agree": 5, "disagree": 0, "too_close_to_tell": 1}}, "PBE0-D3(BJ) against ωB97M-V": {"on_each_member's_sign": {"agree": 4, "disagree": 0}, "on_each_pair's_order": {"agree": 6, "disagree": 0}, "mean_difference": -0.228, "mean_absolute_difference_as_percent_of_the_mean_size": 2.4, "mean_absolute_difference_in_changes_between_members_as_percent_of_their_mean_size": 20.8}, "r²SCAN-D4 against ωB97M-V": {"on_each_member's_sign": {"agree": 4, "disagree": 0}, "on_each_pair's_order": {"agree": 6, "disagree": 0}, "mean_difference": -0.44, "mean_absolute_difference_as_percent_of_the_mean_size": 4.6, "mean_absolute_difference_in_changes_between_members_as_percent_of_their_mean_size": 48.7}, "B2GP-PLYP-D3(BJ) against ωB97M-V": {"on_each_member's_sign": {"agree": 4, "disagree": 0}, "on_each_pair's_order": {"agree": 5, "disagree": 0, "too_close_to_tell": 1}, "mean_difference": -0.277, "mean_absolute_difference_as_percent_of_the_mean_size": 3.2, "mean_absolute_difference_in_changes_between_members_as_percent_of_their_mean_size": 46.7}, "CCSD(T) against ωB97M-V": {"on_each_member's_sign": {"agree": 4, "disagree": 0}, "on_each_pair's_order": {"agree": 6, "disagree": 0}, "mean_difference": -0.138, "mean_absolute_difference_as_percent_of_the_mean_size": 1.8, "mean_absolute_difference_in_changes_between_members_as_percent_of_their_mean_size": 27.5}}}, {"quantity": "the adiabatic ionisation energy, in eV", "methods_and_checks": ["Single points in PySCF, in a triple-zeta basis with diffuse functions (quadruple zeta for CCSD(T)), on ωB97X-D3(BJ) structures, with a shared spin–orbit shift and, unless the value is vertical, zero-point energy. A member may never have been made. Each ion has the lowest form that any start reached. Other isomers weren't searched for, and may lie lower. The check that follows covers only the members that are marked as within it. On 23 measured adiabatic ionisation energies of transition metals' compounds (small oxides, carbonyls, Cp compounds and three monofluorides), ωB97M-V is off by a mean of 0.22 eV (2.9%), which passes the limit of 5% that was set beforehand, as do its trends."], "members": [{"member": "RuH4", "note": "RuH4⁺ has 2 new H–H contacts at a bonding distance (0.90 Å). So this value isn't comparable with an intact ion's.", "ωB97M-V": 7.77, "PBE0-D3(BJ)": 7.88, "r²SCAN-D4": 8.16, "B2GP-PLYP-D3(BJ)": 8.02, "CCSD(T)": 8.1}, {"member": "RuH2Cl2", "note": "RuH2Cl2⁺ has 1 stretched or broken Ru–H bond (2.98 Å) and 1 new Cl–H contact at a bonding distance (1.29 Å). So this value isn't comparable with an intact ion's.", "ωB97M-V": 9.0, "PBE0-D3(BJ)": 9.05, "r²SCAN-D4": 9.28, "B2GP-PLYP-D3(BJ)": 9.14, "CCSD(T)": 9.11}, {"member": "RuHCl3", "note": "RuHCl3⁺ has 1 stretched or broken Ru–H bond (2.81 Å) and 1 new Cl–H contact at a bonding distance (1.30 Å). So this value isn't comparable with an intact ion's. The methods disagree on the spin of RuHCl3: the triplet is lower in PBE0-D3(BJ) and r²SCAN-D4, by up to 0.04 eV. The relaxed RuHCl3 is taken as the singlet in every method. The methods disagree on the spin of RuHCl3⁺: the quartet is lower in r²SCAN-D4 and B2GP-PLYP-D3(BJ), by up to 0.48 eV. The relaxed RuHCl3⁺ is taken as the doublet in every method. Its own record has more doubts.", "ωB97M-V": 9.31, "PBE0-D3(BJ)": 9.41, "r²SCAN-D4": 9.61, "B2GP-PLYP-D3(BJ)": 9.6, "CCSD(T)": 9.57}, {"member": "RuCl4", "note": "The methods disagree on the spin of RuCl4: the quintet is lower in r²SCAN-D4, by up to 0.03 eV. The relaxed RuCl4 is taken as the singlet in every method.", "ωB97M-V": 9.84, "PBE0-D3(BJ)": 9.5, "r²SCAN-D4": 9.21, "B2GP-PLYP-D3(BJ)": 9.34, "CCSD(T)": 9.61}], "agreement": {"margin": 0.05, "all methods": {"on_each_member's_sign": {"agree": 4, "disagree": 0}, "on_each_pair's_order": {"agree": 4, "disagree": 2}}, "PBE0-D3(BJ) against ωB97M-V": {"on_each_member's_sign": {"agree": 4, "disagree": 0}, "on_each_pair's_order": {"agree": 6, "disagree": 0}, "mean_difference": -0.02, "mean_absolute_difference_as_percent_of_the_mean_size": 1.7, "mean_absolute_difference_in_changes_between_members_as_percent_of_their_mean_size": 21.5}, "r²SCAN-D4 against ωB97M-V": {"on_each_member's_sign": {"agree": 4, "disagree": 0}, "on_each_pair's_order": {"agree": 4, "disagree": 2}, "mean_difference": 0.085, "mean_absolute_difference_as_percent_of_the_mean_size": 4.5, "mean_absolute_difference_in_changes_between_members_as_percent_of_their_mean_size": 47.2}, "B2GP-PLYP-D3(BJ) against ωB97M-V": {"on_each_member's_sign": {"agree": 4, "disagree": 0}, "on_each_pair's_order": {"agree": 5, "disagree": 1}, "mean_difference": 0.045, "mean_absolute_difference_as_percent_of_the_mean_size": 3.3, "mean_absolute_difference_in_changes_between_members_as_percent_of_their_mean_size": 38.0}, "CCSD(T) against ωB97M-V": {"on_each_member's_sign": {"agree": 4, "disagree": 0}, "on_each_pair's_order": {"agree": 5, "disagree": 0, "too_close_to_tell": 1}, "mean_difference": 0.117, "mean_absolute_difference_as_percent_of_the_mean_size": 2.6, "mean_absolute_difference_in_changes_between_members_as_percent_of_their_mean_size": 28.1}}}, {"quantity": "the adiabatic electron affinity, in eV", "methods_and_checks": ["Single points in PySCF, in a triple-zeta basis with diffuse functions (quadruple zeta for CCSD(T)), on ωB97X-D3(BJ) structures, with a shared spin–orbit shift and, unless the value is vertical, zero-point energy. A member may never have been made. Each ion has the lowest form that any start reached. Other isomers weren't searched for, and may lie lower. The check that follows covers only the members that are marked as within it. On 36 measured adiabatic electron affinities of transition metals' compounds (mostly oxides and carbonyls, with only two halides), ωB97M-V is off by a mean of 0.20 eV (9.8%), which passes the limit of 12% that was set beforehand, as do its trends."], "members": [{"member": "RuH4", "ωB97M-V": 0.87, "PBE0-D3(BJ)": 0.81, "r²SCAN-D4": 0.88, "B2GP-PLYP-D3(BJ)": 0.66, "CCSD(T)": 0.76}, {"member": "RuH2Cl2", "ωB97M-V": 2.82, "PBE0-D3(BJ)": 2.56, "r²SCAN-D4": 2.39, "B2GP-PLYP-D3(BJ)": 2.65, "CCSD(T)": 2.69}, {"member": "RuHCl3", "note": "The methods disagree on the spin of RuHCl3: the triplet is lower in PBE0-D3(BJ) and r²SCAN-D4, by up to 0.04 eV. The relaxed RuHCl3 is taken as the singlet in every method. The methods disagree on the spin of RuHCl3⁻: the quartet is lower in r²SCAN-D4, by up to 0.09 eV. The relaxed RuHCl3⁻ is taken as the doublet in every method. Its own record has more doubts.", "ωB97M-V": 3.53, "PBE0-D3(BJ)": 3.31, "r²SCAN-D4": 3.15, "B2GP-PLYP-D3(BJ)": 3.15, "CCSD(T)": 3.35}, {"member": "RuCl4", "note": "The methods disagree on the spin of RuCl4: the quintet is lower in r²SCAN-D4, by up to 0.03 eV. The relaxed RuCl4 is taken as the singlet in every method.", "ωB97M-V": 4.25, "PBE0-D3(BJ)": 4.12, "r²SCAN-D4": 4.01, "B2GP-PLYP-D3(BJ)": 3.94, "CCSD(T)": 4.25}], "agreement": {"margin": 0.05, "all methods": {"on_each_member's_sign": {"agree": 4, "disagree": 0}, "on_each_pair's_order": {"agree": 6, "disagree": 0}}, "PBE0-D3(BJ) against ωB97M-V": {"on_each_member's_sign": {"agree": 4, "disagree": 0}, "on_each_pair's_order": {"agree": 6, "disagree": 0}, "mean_difference": -0.167, "mean_absolute_difference_as_percent_of_the_mean_size": 5.8, "mean_absolute_difference_in_changes_between_members_as_percent_of_their_mean_size": 6.4}, "r²SCAN-D4 against ωB97M-V": {"on_each_member's_sign": {"agree": 4, "disagree": 0}, "on_each_pair's_order": {"agree": 6, "disagree": 0}, "mean_difference": -0.26, "mean_absolute_difference_as_percent_of_the_mean_size": 9.2, "mean_absolute_difference_in_changes_between_members_as_percent_of_their_mean_size": 13.5}, "B2GP-PLYP-D3(BJ) against ωB97M-V": {"on_each_member's_sign": {"agree": 4, "disagree": 0}, "on_each_pair's_order": {"agree": 6, "disagree": 0}, "mean_difference": -0.267, "mean_absolute_difference_as_percent_of_the_mean_size": 9.3, "mean_absolute_difference_in_changes_between_members_as_percent_of_their_mean_size": 6.7}, "CCSD(T) against ωB97M-V": {"on_each_member's_sign": {"agree": 4, "disagree": 0}, "on_each_pair's_order": {"agree": 6, "disagree": 0}, "mean_difference": -0.105, "mean_absolute_difference_as_percent_of_the_mean_size": 3.7, "mean_absolute_difference_in_changes_between_members_as_percent_of_their_mean_size": 5.2}}}, {"quantity": "the peak of the total cross section for ionisation by electrons, in Å²", "methods_and_checks": ["The binary-encounter-Bethe (BEB) model, on PySCF's Hartree–Fock orbitals with its threshold moved to DFT's ionisation energy, or on G₀W₀'s levels from ωB97X-D3(BJ). Both have core potentials beyond Ne. On 1 measured peak cross section of a transition metal's compound, BEB on Hartree–Fock's levels is off by 0.30 Å² (2.0%), but that is too few to judge."], "members": [{"member": "RuH4", "BEB on Hartree–Fock's levels": 8.57, "BEB on G₀W₀'s levels": 9.02}, {"member": "RuH2Cl2", "BEB on Hartree–Fock's levels": 11.3, "BEB on G₀W₀'s levels": 13.3}, {"member": "RuHCl3", "note": "The methods disagree on the spin of RuHCl3: the triplet is lower in PBE0-D3(BJ) and r²SCAN-D4, by up to 0.04 eV. The relaxed RuHCl3 is taken as the singlet in every method.", "BEB on Hartree–Fock's levels": 14.0, "BEB on G₀W₀'s levels": 16.1}, {"member": "RuCl4", "note": "The methods disagree on the spin of RuCl4: the quintet is lower in r²SCAN-D4, by up to 0.03 eV. The relaxed RuCl4 is taken as the singlet in every method.", "BEB on Hartree–Fock's levels": 16.1, "BEB on G₀W₀'s levels": 18.7}], "agreement": {"BEB on G₀W₀'s levels against BEB on Hartree–Fock's levels": {"on_each_member's_sign": {"agree": 4, "disagree": 0}, "on_each_pair's_order": {"agree": 6, "disagree": 0}, "mean_difference": 1.79, "mean_absolute_difference_as_percent_of_the_mean_size": 14.3, "mean_absolute_difference_in_changes_between_members_as_percent_of_their_mean_size": 25.9}}}, {"quantity": "the mean static electronic polarisability, in Å³", "methods_and_checks": ["ωB97M-V without its VV10 term, in PySCF, with all electrons in x2c-TZVPPall and diffuse functions. The polarisability is the electronic part alone, from the dipole in small static fields. The check that follows covers only the members that are marked as within it. On 16 measured polarisabilities (of hydrides, halides, three metallocenes and OsO4), ωB97M-V is off by a mean of 0.31 Å³ (3.6%), which passes the limit of 6% that was set beforehand, as do its trends."], "members": [{"member": "RuH4", "ωB97M-V": 6.0}, {"member": "RuH2Cl2", "ωB97M-V": 10.6}, {"member": "RuHCl3", "note": "The methods disagree on the spin of RuHCl3: the triplet is lower in PBE0-D3(BJ) and r²SCAN-D4, by up to 0.04 eV. The relaxed RuHCl3 is taken as the singlet in every method.", "ωB97M-V": 12.8}, {"member": "RuCl4", "note": "The methods disagree on the spin of RuCl4: the quintet is lower in r²SCAN-D4, by up to 0.03 eV. The relaxed RuCl4 is taken as the singlet in every method.", "ωB97M-V": 15.6}]}]}